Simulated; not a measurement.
{"formula": "ScMn3C", "space_group": "Pm-3m", "property": "magnetocrystalline anisotropy and orbital moments", "method": {"name": "r²SCAN with spin–orbit coupling, in the projected form, by second variation, summed by tetrahedra, without the spins' canting", "program": "dft", "known_error": "On 20 ferromagnetic metals in our tests, given their measured structures and orders, it had the measured easy direction for 16 and the anisotropy constant within a factor of two for 10, but another order can reverse its sign. r²SCAN has no unique form for spins that can tilt. On 60 random magnets with small cells, in the DFT code but with smearing, older PAW data and coarser k-meshes, the spin–orbit part in its multicollinear form, which we trust less, differed from the projected form's by a median of 21%, and had the other sign for 6."}, "notes": ["The anisotropy is for 0 K, and includes the dipolar energy. We haven't tested the orbital moments against measurements.", "The remaining notes are on the crystal's structure and ground state.", "r²SCAN can give a metal moments that are too large, or that the real one lacks, and can choose the wrong order."], "caution": "The crystal's structure or ground state is in some doubt; see the notes after the results.", "values": {"anisotropy_constant_MJ_per_m3": -0.71, "anisotropy_energy_meV_per_magnetic_atom": -0.097, "easy_plane_at_right_angles_to": "[1 −1 −1]", "direction_is_clear_of_the_k_point_error": true, "orbital_moments_μB": {"spins along [1 −1 −1]": {"Sc": -0.003, "Mn": 0.009}, "spins along [110]": {"Sc": 0.0, "Mn": 0.009}}}, "structure": {"cell": {"a": 4.039}, "sites": [["Sc", "1a", 0, 0, 0], ["Mn", "3c", 0, 0.5, 0.5], ["C", "1b", 0.5, 0.5, 0.5]], "relaxed_in": "r²SCAN", "starting_structure": "a calculated one from the Alexandria database"}, "ground_state": {"method": "r²SCAN", "program": "dft", "energy_above_hull_meV_per_atom": 160, "magnetic_order": "antiferromagnetic"}, "notes_on_the_results": {"notes": ["In the calculated order, spins are opposed in 1/4 of the Mn–Mn pairs at 2.86 Å and in half at 4.04 Å. The real crystal's pattern can be another.", "Spin–orbit coupling is added to the collinear state by second variation. In r²SCAN the spin moments within atomic spheres are Sc ±0.28; Mn ±2.70; C ±0.19 and 0.00 μB.", "The spins lie in the plane at right angles to [1 −1 −1]. Along [1 −1 −1] they cost 0.097 meV per magnetic atom more, so K = −0.71 MJ/m³, to within about 0.01 from the k-points and how they are summed. The order has less symmetry than the crystal, and this is for the domain whose spins are reversed by the shortest step along [011] and kept by that along [101].", "In meV per magnetic atom, the energy along [110] less that along [1 −1 −1] is made of −0.008 from spin–orbit coupling in second variation with smearing, +0.004 from removing the smearing and −0.093 from the dipolar fields between the atoms (without a sample's shape). Half the change in each element's spin–orbit energy is Sc +0.002, Mn −0.010, C +0.000. That splits what two elements cause together equally between them, and would add up to the first part if second order were exact. The shares leave out what removing the smearing adds, so they are at best a rough guide to which element causes the anisotropy.", "Orbital moments are means over a site's atoms, projected on orthogonalised (Löwdin) atomic orbitals, in second variation, and positive where parallel to the atom's spin.", "The dipolar part is summed over the spin density of the run without spin–orbit coupling. It leaves out each atom's field on itself, taking an atom to be all the points that lie nearest to it. With touching spheres as the atoms, it would be −0.090 meV per magnetic atom, in place of −0.093.", "In its projected form, r²SCAN sees the spin density only along the direction that is being tested, so a tilt of the spins away from that direction has no exchange field. Symmetry lets the spins cant when they lie along some of these directions. The projected form leaves out the energy of that canting, which can exceed the whole anisotropy, and reverse its sign.", "The finest k-mesh has 1,600 points. The directions' energies are summed on it by tetrahedra, which have no smearing but converge more slowly with the k-mesh. The density, the spin and orbital moments and the elements' shares have a Gaussian smearing of 0.1 eV. The PAW data and the cutoff, of 528 eV, are the defaults of the DFT code.", "The remaining notes are on the crystal's structure and ground state.", "In its magnetic order, a distortion strains the crystal by up to 2.1% and shifts atoms by up to 0.10 Å, which is averaged out in the structure that is given."]}, "run_times": {"this_property": ["r²SCAN single point (20 atoms, 200 k-points, spin-polarised): 20 s on 8 vCPUs (Intel Xeon).", "NumPy and SciPy, dipolar sum over the spin density: 7 s on 8 vCPUs (Intel Xeon).", "r²SCAN single point with force-theorem magnetic anisotropy, continued from the converged state, 2 runs (20 atoms, 200 k-points, spin-polarised): 92 s and 4.4 min (1,600-point k-mesh for the non-self-consistent bands) on 8 vCPUs (Intel Xeon).", "Together these used 51 vCPU-minutes."]}}